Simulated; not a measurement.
{"formula": "CaCu4P2", "space_group": "P4_2/mnm", "property": "Seebeck coefficient against doping and temperature", "of": {"carriers": "holes"}, "method": {"name": "Boltzmann equation at a constant relaxation time, on r²SCAN's bands with spin–orbit coupling", "program": "The DFT code and BoltzTraP2 26.3.1", "known_error": "In our tests on six undoped semimetals at 300 K, it had the wrong sign in four, and missed the measured coefficients by 9 to 177 μV/K. In later tests with the DFT code on ScAs and WSi₂, whose bands overlap by over 1 eV, it had the right signs, and missed their small coefficients by up to 7 μV/K. Our only test on a doped crystal whose bands overlap by over 0.1 eV in r²SCAN was Cu₃SbSe₄, which is really a semiconductor, and there it missed measured coefficients by up to 340 μV/K."}, "notes": ["Each mass is that of one parabolic band with as many holes and the same conductivity or Seebeck coefficient. Those are of the holes alone, and count the undoped crystal's own among them.", "The values without an axis are for grains of all orientations side by side.", "While one sign of carrier conducts, the coefficient depends on how the relaxation time changes with energy, and not on its length. The second set of values has scattering in proportion to the density of states, which in doped crystals missed measurements by more, nearly always falling short, and sometimes had the wrong sign. Among undoped semimetals it had the measured sign in CoSi, NbP, NbAs, TaAs and ScAs, but on r²SCAN's bands not in Fe₂VAl.", "Doping only moves the Fermi level in the static crystal's bands, which is crude at 10²¹ per cm³. Phonon drag and polarons are left out, and whether the crystal can be so doped or so heated isn't calculated."], "caution": "Some of these results are doubtful; see the notes after them.", "values": {"net_doping_per_cm3": [1e+18, 1e+19, 1e+20, 1e+21], "seebeck_coefficient_microvolt_per_K": {"300 K": [-5, -5, -5, -5], "600 K": [-9, -9, -9, -9], "900 K": [-16, -16, -15, -13]}, "seebeck_coefficient_with_scattering_by_density_of_states_microvolt_per_K": {"300 K": [-10, -10, -10, -5], "600 K": [-12, -12, -12, -8], "900 K": [-12, -12, -12, -10]}, "seebeck_coefficient_by_axis_microvolt_per_K": {"a": {"300 K": [-16, -16, -16, -15], "600 K": [-31, -31, -31, -28], "900 K": [-46, -46, -45, -42]}, "c": {"300 K": [5, 5, 4, 2], "600 K": [8, 8, 8, 4], "900 K": [10, 10, 10, 7]}}, "conductivity_over_relaxation_time_1e18_per_ohm_m_s": {"300 K": [190, 190, 190, 180], "600 K": [190, 190, 190, 180], "900 K": [200, 200, 200, 190]}, "conductivity_over_relaxation_time_by_axis_1e18_per_ohm_m_s": {"a": {"300 K": [130, 130, 130, 110], "600 K": [130, 130, 130, 110], "900 K": [140, 140, 130, 120]}, "c": {"300 K": [320, 320, 330, 340], "600 K": [320, 320, 320, 330], "900 K": [320, 320, 320, 330]}}, "undoped_seebeck_coefficient_microvolt_per_K": {"300 K": -5, "600 K": -9, "900 K": -16}, "undoped_seebeck_coefficient_with_scattering_by_density_of_states_microvolt_per_K": {"300 K": -10, "600 K": -12, "900 K": -12}, "undoped_seebeck_coefficient_by_axis_microvolt_per_K": {"a": {"300 K": -16, "600 K": -31, "900 K": -46}, "c": {"300 K": 5, "600 K": 8, "900 K": 10}}, "undoped_conductivity_over_relaxation_time_1e18_per_ohm_m_s": {"300 K": 190, "600 K": 190, "900 K": 200}, "undoped_conductivity_over_relaxation_time_by_axis_1e18_per_ohm_m_s": {"a": {"300 K": 130, "600 K": 130, "900 K": 140}, "c": {"300 K": 320, "600 K": 320, "900 K": 320}}, "undoped_carriers_of_each_sign_per_cm3": {"300 K": 1.5e+21, "600 K": 1.6e+21, "900 K": 1.6e+21}, "fermi_level_below_the_valence_band_top_eV": {"300 K": [0.42, 0.42, 0.42, 0.5], "600 K": [0.41, 0.42, 0.42, 0.5], "900 K": [0.41, 0.42, 0.42, 0.5]}, "conductivity_mass_in_electron_masses": {"300 K": [0.43, 0.43, 0.44, 0.54], "600 K": [0.45, 0.45, 0.46, 0.55], "900 K": [0.48, 0.48, 0.49, 0.57]}, "seebeck_mass_in_electron_masses": {"300 K": [0.53, 0.53, 0.51, 0.45], "600 K": [0.57, 0.57, 0.56, 0.52], "900 K": [0.6, 0.6, 0.6, 0.57]}, "overlap_of_these_bands_eV": 0.94}, "structure": {"cell": {"a": 7.256, "c": 3.769}, "sites": [["Ca", "2a", 0, 0, 0], ["Cu", "8i", 0.1639, 0.5834, 0], ["P", "4f", 0.2805, 0.2805, 0]], "relaxed_in": "r²SCAN", "starting_structure": "a calculated one from the Materials Project"}, "ground_state": {"method": "r²SCAN", "program": "dft", "energy_above_hull_meV_per_atom": 0, "magnetic_order": "none"}, "notes_on_the_results": {"notes": ["The undoped crystal's own electrons and holes change the coefficient by 10 μV/K or more up to 10²¹ per cm³ at 300 K, up to 10²¹ at 600 K and up to 10²¹ at 900 K, and the second set's often at heavier doping and lower temperature too. Those values, of which some even have their sign reversed, hang on the overlap, and on giving electrons and holes the same relaxation time. r²SCAN can close a real gap.", "The bands have an overlap of 0.94 eV, against an overlap of 0.85 eV without spin–orbit coupling. A narrow gap or an overlap can change much with the method, and these results with it.", "Within 0.3 eV of their top, the valence bands have maxima at a point near k = (0.33, 0.33, 0) (4 valleys). Here k is in the reciprocal axes of the conventional cell. Valleys with a barrier of under 15 meV between them count as one.", "BoltzTraP2 interpolated the bands from 665 k-points that symmetry leaves distinct, and misses further points in and around the overlap by about 8 meV.", "If the real crystal has a gap, even HSE06 may leave it too narrow or closed, since the structure was relaxed without one, which can move the bonds that set it.", "The undoped values hang on the overlap, and the coefficient above all on the assumption that electrons and holes have the same relaxation time.", "No doping that was calculated gives the coefficient the carriers' own sign, so they have no power factor.", "The remaining notes are on the crystal's structure and ground state.", "Learned potentials relaxed some other structures of this formula and put them higher, and DFT didn't calculate them, so one may still be lower."]}, "run_times": {"this_property": ["r²SCAN+SOC single point with band energies, 6 runs (14 atoms, 252 k-points): from 30 s (bands at 30 k-points) to 87 s (bands at 164 k-points) on 16 vCPUs (AMD EPYC), summing to 6.6 min.", "BoltzTraP2, band interpolation and Boltzmann transport (14 atoms, 12 bands, 665 irreducible k-points): 14 s on 4 vCPUs (Intel Xeon).", "BoltzTraP2, band interpolation and search for valleys (14 atoms, 12 bands, 665 irreducible k-points): 18 s on 4 vCPUs (Intel Xeon).", "Together these used 1.8 vCPU-hours."]}}